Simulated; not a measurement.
{"formula": "Re2O5(SO4)2", "space_group": "Pbcm", "property": "orbital make-up of the electronic states", "method": {"name": "r²SCAN+rVV10, with Löwdin's projections of the states", "program": "our DFT code", "known_error": "In our tests on 61 crystals, our DFT code and VASP agreed within 0.05 eV on a centre and 1 point on a share nine times in ten, but another choice of orbitals often changes a share by 10 to 60% of itself, and typically moves a centre by 0.1 eV, or by 0.3 for an early metal's d and 0.7 for a metal's p."}, "notes": ["Our DFT code projects the states on free atoms' orbitals, made orthogonal by Löwdin's method, and our own script averages over energy, so counts and shares are approximate.", "A shell's centre is the mean energy of the middle 80% of its filled states, over all its element's atoms, and its marks are the means around their 10% and 90% points. Its count includes its share of the bonds, so a formally empty shell has one too.", "What a shell has below the lowest energy that is counted, as in the 2s bands of N, O and F, is left out, so its count can be short.", "Energies are from the valence-band top, and states are counted down to −12 eV. A shell may have gaps between its marks, so its centre is a mean and needn't be a level. Weight in a distant band can pull a mark far out, and the centre too.", "The shares of the highest filled and the lowest empty state are means over any states that are degenerate with them. Those within 0.3 eV can differ, since a flatter band nearby can outweigh that state.", "The rest of the states lies in shells that aren't named, such as most elements' outer s, or in no orbital, as between the atoms. Most metals' empty p shells aren't projected on, so their neighbours' counts and shares take in part of that weight.", "These states are calculated without spin–orbit coupling, which would split Re 5d.", "The remaining notes are on the crystal's structure and ground state.", "The gap in r²SCAN+rVV10 is typically 20 to 30% too narrow, by our tests.", "With spin–orbit coupling a gap in r²SCAN+rVV10 is usually too narrow, so it needn't be nearer the real one than the gap without."], "caution": "The crystal's structure or ground state is in some doubt; see the notes after the results.", "structure": {"cell": {"a": 7.062, "b": 7.145, "c": 16.888}, "sites": [["Re", "8e", 0.233, 0.1577, 0.1021], ["S", "4c", 0.643, 0.25, 0], ["S", "4d", 0.2627, 0.872, 0.25], ["O", "4c", 0.1916, 0.25, 0], ["O", "4d", 0.0608, 0.8775, 0.25], ["O", "4d", 0.3647, 0.7016, 0.25], ["O", "8e", 0.0049, 0.1151, 0.1239], ["O", "8e", 0.2322, 0.6094, 0.5361], ["O", "8e", 0.2755, 0.1421, 0.6503], ["O", "8e", 0.3397, 0.5075, 0.6792], ["O", "8e", 0.4763, 0.6569, 0.0605]], "relaxed_in": "r²SCAN+rVV10", "starting_structure": "a measured one from the Crystallography Open Database"}, "values": {"filled_shells": {"Re 5d": {"electrons_per_atom": 3.9, "centre_eV": -4.97, "lower_mark_eV": -7.6, "upper_mark_eV": -3.1}, "S 3p": {"electrons_per_atom": 1.3, "centre_eV": -6.07, "lower_mark_eV": -8.3, "upper_mark_eV": -2.6}, "O 2p": {"electrons_per_atom": 4.7, "centre_eV": -2.87, "lower_mark_eV": -6.8, "upper_mark_eV": -0.5}}, "shares_within_0.3_eV_of_the_valence_band_top_percent": {"O 2p": 97, "Re 5d": 1, "S 3p": 1, "the rest": 2}, "shares_within_0.3_eV_of_the_conduction_band_bottom_percent": {"Re 5d": 53, "O 2p": 43, "S 3p": 1, "the rest": 4}, "shares_of_the_highest_filled_state_percent": {"O 2p": 96, "Re 5d": 1, "S 3p": 1, "the rest": 2}, "shares_of_the_lowest_empty_state_percent": {"Re 5d": 52, "O 2p": 43, "the rest": 5}}, "ground_state": {"method": "r²SCAN+rVV10", "program": "our DFT code", "energy_above_hull_meV_per_atom": 0, "magnetic_order": "none"}, "notes_on_the_results": {"notes": ["The remaining notes are on the crystal's structure and ground state.", "The ground state's band edges weren't searched for again with spin–orbit coupling, so its gap with that may be too wide."]}, "run_times": {"this_property": ["Our DFT code, r²SCAN+rVV10 single point with density of states (68 atoms, 48 k-points, 256-point k-mesh for the density of states): 5.6 min on 16 vCPUs (Intel Xeon)."]}}